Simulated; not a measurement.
{"formula": "ScAg2", "space_group": "I4/mmm", "property": "relaxed structure and ground state", "method": {"name": "vdW-DF-cx", "program": "VASP 6.6.1", "in_general": "The crystal is relaxed with density functional theory in VASP, a plane-wave PAW code, using vdW-DF-cx, a nonlocal van der Waals functional, with spin. DFT starts from a learned potential's guess (PET-MAD or PET-OMat) where that lies near the starting structure, and from the starting structure too where the guess goes far. A few collinear magnetic orders are tried wherever a moment survives, and the relaxation keeps the starting symmetry unless such an order lowers it. All this is at 0 K, for perfectly ordered crystals, without zero-point energy, spin–orbit coupling or a Hubbard U. VASP gives the energies, forces and stresses, and our own optimiser moves the atoms and the cell, with the stress corrected for the finite cutoff."}, "values": {"volume_Å3_per_atom": 18.09, "density_g_per_cm3": 7.98, "formation_energy_eV_per_atom": -0.345, "band_gap_eV": 0.0, "magnetic_order": "none"}, "structure": {"cell": {"a": 3.506, "c": 8.829}, "sites": [["Sc", "2a", 0, 0, 0], ["Ag", "4e", 0, 0, 0.3334]], "relaxed_in": "vdW-DF-cx", "starting_structure": "a calculated one from the Materials Project", "before_relaxation": {"space_group": "I4/mmm", "cell": {"a": 3.538, "c": 8.926}, "sites": [["Sc", "2a", 0, 0, 0], ["Ag", "4e", 0, 0, 0.3334]]}}, "notes_on_the_results": {"notes": ["Relaxed ScAg₂: space group I4/mmm, 3 atoms in the primitive cell, 18.09 Å³ per atom, 7.98 g/cm³", "Neighbours: Sc has 10 Ag (8 at 2.88 and 2 at 2.94 Å) and 4 Sc at 3.51 Å. Ag has 5 Sc (4 at 2.88 and 1 at 2.94 Å) and 5 Ag (4 at 2.88 and 1 at 2.94 Å).", "Formation energy: −0.345 eV per atom, from hcp Sc (space group P6_3/mmc) and fcc Ag (space group Fm-3m).", "Magnetism: no moments. No lower state came from starting with parallel spins.", "Band gap (vdW-DF-cx): none, so it is a metal. The density of states at the Fermi level, averaged over about 0.1 eV, is 0.39 per eV per atom."]}, "run_times": {"this_calculation": ["VASP, vdW-DF-cx single point, 3 runs (3 atoms, light settings): from 29 s (512 k-points) to 48 s (75 k-points, spin-polarised) on 16 vCPUs, summing to 1.9 min.", "The learned potential PET-OMat, finite-difference Hessian to precondition DFT's relaxation, 2 runs (3 atoms): 8 to 10 s each on 4 vCPUs (Intel Xeon).", "VASP, vdW-DF-cx relaxation, 2 runs (3 atoms): 96 s (400 k-points, 4 steps) and 2.4 min (1,944 k-points, 3 steps) on 16 vCPUs (Intel Xeon).", "VASP, vdW-DF-cx single point with band energies (3 atoms, 864 k-points, bands at 184 k-points): 52 s on 16 vCPUs (Intel Xeon).", "Together these used 1.8 vCPU-hours."]}}